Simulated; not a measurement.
{"title": "Co-reactant's ligand exchange, on GaN(10-10), with one NH₂ on each top Ga and one H on each top N: first Ga(NMe₂)₃ monomer binds at N–H and loses NMe₂ as HNMe₂; and in this step NH₃ replaces the grafted group's NMe₂ with NH₂, releasing HNMe₂", "sort": "co-reactant's ligand exchange", "process": "Steps of this sort occur in a co-reactant's half-cycle of atomic layer deposition. These molecules and this surface are one of many combinations that were calculated for comparison, and need not be a working process.", "equation": "N–Ga(NMe₂)₂* + NH₃ → N–Ga(NH₂)(NMe₂)* + HNMe₂", "notation": "A star marks what is bound to the surface. The atoms before a grafted atom count the surface's hydrogens that its ligands have taken, and it may be bonded to more. NMe₂ is dimethylamido.", "surface": "GaN(10-10), with one NH₂ on each top Ga and one H on each top N, carrying the product of N–H* + Ga(NMe₂)₃ → N–Ga(NMe₂)₂* + HNMe₂. Its Ga atom is bonded to one NH and one NH₂ of the face's own", "molecules": ["Ga(NMe₂)₃, tris(dimethylamido)gallium", "NH₃, ammonia", "HNMe₂, dimethylamine"], "series": [{"series": "on several surfaces: first Ga(NMe₂)₃ monomer binds at X–H and loses NMe₂ as HNMe₂; and in this step NH₃ replaces the grafted group's NMe₂ with NH₂, releasing HNMe₂", "what_changes": "the surface", "here": "GaN(10-10), with one NH₂ on each top Ga and one H on each top N"}, {"series": "on GaN(10-10), with one NH₂ on each top Ga and one H on each top N: first GaL₃ binds at N–H and loses L as HL; and in this step NH₃ replaces the grafted group's L with NH₂, releasing HL", "what_changes": "the ligand L", "here": "NMe₂"}], "method": {"slab": "The slab was cut from the bulk crystal, with 4 bilayers and the same ending on its back. That and the lowest 2 bilayers are held. The best arrangements from annealing with the learned potential PET-MAD-S were at most 0.01 eV lower in DFT. The cell has r²SCAN+rVV10's own lattice constants. For this record DFT relaxed all but the 72 held atoms of the slab's 162 (Ga₄₉C₄H₄₇N₆₂), in a periodic cell of 10.85 by 10.35 Å at 118° (0.99 nm²) that is 32.5 Å high. Any DFT that went into making the slab beforehand, as for its lattice constants, was done in our DFT code, another plane-wave PAW code.", "dft": "Plane-wave PAW DFT in VASP 6.6.1, with a cutoff of 500 eV, the Γ point alone, Gaussian smearing of 0.01 eV and a dipole correction. Each gas is one molecule in a box, at the same cutoff. The PAW datasets are VASP's C_GW_new, Ga_d, H_GW and N_GW_new, whose projectors are applied in real space on slabs. Structures were converged on r²SCAN+rVV10's own forces, to 0.03 eV/Å unless a doubt says otherwise, by our optimiser, in which a learned potential only chooses the next point. Each energy is then a single point from a fresh start, with its total moment held at a whole number. Where a closed shell on a slab had orbitals that polarise easily, or a narrow gap, a start with opposed moments was tried too, and a triplet if that won, if the gap was narrow or, in r²SCAN+rVV10, if one atom had filled and empty levels close together. A molecule with a small gap was tried at other total moments. Other methods began from r²SCAN+rVV10's moments, and on a slab kept an open shell's total. The lowest state is given, and that search can miss a lower one. The values in HSE06-D3(BJ), rev-vdW-DF2 and RPBE are such single points on r²SCAN+rVV10's structures, and not those methods' own minima or saddles. RPBE has no dispersion term, so can put a state that dispersion binds, as it does a large adsorbed molecule, far too high. Short launches in RPBE start each run, seed its spins, and print the charges of r²SCAN+rVV10's orbitals, which they then hold still. Their energies and forces, of which VASP can warn, aren't used.", "search": "Paths were searched with the potential PET-MAD (PET-MAD-S 1.6, learned from r²SCAN without spin), with D3(BJ) added. From 6 choices of reacting atoms it relaxed 252 poses with the bonds half made, tried to climb from 41 of them to saddles, and drove the bonds from 20 other starts, and found 44 paths, repeats included. The choices were of these sorts: at the grafted Ga, with the molecule's hydrogen going straight to the NMe₂; at the grafted Ga, with the molecule's proton passed on by an NH₂ bonded to two Ga; at the grafted Ga, with the molecule's proton passed on by an NH bonded to three Ga; at the grafted Ga, with the molecule's proton passed on by an NH₂ bonded to one Ga. A second learned potential made 148 further searches for saddles and relaxed 200 poses of the adsorbed gas. 9 of the lowest paths were then tried in DFT. The record gives one that runs downhill from the gas if there is one, and otherwise the lowest, preferring those without side reactions. Each saddle has a negative curvature in DFT, and was followed down on both sides. A lower path, or another reaction altogether, may exist. Any barrier between the gas and the path's start wasn't searched for in DFT.", "zero_point_terms": "They are harmonic, from the vibrations of 14 atoms at and around the reacting bonds, with all the others held. Each is for r²SCAN+rVV10's own states, and needn't suit a method whose value is between others. None is given for a value whose free molecule isn't wholly among those atoms. DFT's are from central differences of 0.03 Å, which soften the turning of an X–H, so that a free H₂'s or HF's reads up to about 200i cm⁻¹. "}, "known_errors": ["This sort of step missed our check against measurements. Against 4 measured apparent activation energies, of silanes with silica's OH and of water with Al–CH₃, with zero-point terms added, r²SCAN+rVV10 was off by 0.27 eV on average (31% of their mean size), and too low in 2. On the same structures the error was 0.26 eV (30%) in HSE06-D3(BJ), 0.28 eV (33%) in rev-vdW-DF2, 0.48 eV (56%) in RPBE. Of 5 differences over 0.3 eV between those cases, r²SCAN+rVV10 had the right sign in 3, and was off by 0.45 eV (55%) on average. One reference was measured in supercritical CO₂, and one is our slope through two measured rates. No barrier of a metal precursor, or on a nitride, was checked. As a rough test of energies, one molecule's ligand exchanges in r²SCAN+rVV10 released this share of a whole cycle's measured heat, which includes the film's condensation: 72% for Al₂O₃. These checks, and any counts of repeated searches, are from calculations in our DFT code, another code. On our DFT code's structures for 81 cases, VASP's barriers and energies differed from that code's by a mean 0.016 eV in r²SCAN+rVV10 (1.4% of their mean size), by 0.009 eV or less in HSE06-D3(BJ) and RPBE (under 1%), and by 0.031 eV in rev-vdW-DF2 (3%). In the 38 quickest of 64 cases that were repeated whole, r²SCAN+rVV10's values differed by a median 0.013 eV (1%). But three of those searches ended with another path or site, and had values up to fourfold, or 1.5 eV, apart.", "In 97 random steps of this kind, searched with one potential, a second search with twice the tries found a path more than 0.1 eV lower, or one with no barrier, in 16, where barriers averaged 0.9 eV. Three slower ones hadn't ended, and neither search can find a mechanism that wasn't among its routes.", "In our DFT code, a finer k-mesh moved barriers and reaction energies by under 0.01 eV on average (under 1%), and by 0.17 eV at most.", "Energies are electronic ones, extrapolated to no smearing, with no zero-point, thermal or entropy terms and no spin–orbit coupling. They hold for this slab and coverage, and the slab's size wasn't varied for this case."], "doubts": ["Some of these results are doubtful; see the notes after them."], "reacting_bonds": {"site_and_mechanism": "at the grafted Ga, with the molecule's proton passed on by an NH₂ bonded to two Ga", "bonds_to_form": ["Ga144–N163", "H164–N103", "H110–N155"], "bonds_to_break": ["N163–H164", "N103–H110"], "bonds_free_to_break_or_stay": ["Ga144–N155"]}, "outcome": "Two saddles were found on the path. The path's largest rise is from the adsorbed complex to the products apart.", "values": [{"quantity": "barrier", "definition": "The energy of saddle 1 less that of the adsorbed complex. It's the path's largest rise from a minimum to a later saddle. The path itself starts 0.52 eV above the latter, and no barrier between those two was calculated. In RPBE, another of the path's saddles or minima gives a larger value, which is the one given.", "eV": {"r²SCAN+rVV10": 0.8, "HSE06-D3(BJ)": 0.82, "rev-vdW-DF2": 0.76, "RPBE": 0.63}, "agreement": "The slab's 3 methods with dispersion span 0.06 eV, or 7% of r²SCAN+rVV10's value.", "zero_point_term_to_add_eV": {"r²SCAN+rVV10": -0.12}}, {"quantity": "saddle's energy from the gas", "definition": "The energy of saddle 1 less that of the reactants apart. It's negative where the saddle lies below the gas's level. In RPBE, another of the path's saddles or minima gives a larger value, which is the one given.", "eV": {"r²SCAN+rVV10": 0.11, "HSE06-D3(BJ)": 0.17, "rev-vdW-DF2": 0.13, "RPBE": 0.45}, "agreement": "The slab's 3 methods with dispersion agree on the sign, and span 0.06 eV, or 55% of r²SCAN+rVV10's value. RPBE, without dispersion, has the same sign as r²SCAN+rVV10.", "zero_point_term_to_add_eV": {"r²SCAN+rVV10": -0.03}}, {"quantity": "reverse barrier", "definition": "The energy of saddle 1 less that of the path's end. It's the largest such rise on the way back from the path's end. In RPBE, another of the path's saddles or minima gives a larger value, which is the one given.", "eV": {"r²SCAN+rVV10": 0.34, "HSE06-D3(BJ)": 0.32, "rev-vdW-DF2": 0.31, "RPBE": 0.37}, "agreement": "The slab's 3 methods with dispersion span 0.03 eV, or 9% of r²SCAN+rVV10's value.", "zero_point_term_to_add_eV": {"r²SCAN+rVV10": -0.13}}, {"quantity": "largest rise", "definition": "Each method's own largest rise from one state to a later one, between the reactants and the products, among the states that it calculated. In r²SCAN+rVV10 it's from the adsorbed complex to the products apart.", "eV": {"r²SCAN+rVV10": 1.51, "HSE06-D3(BJ)": 1.47, "rev-vdW-DF2": 1.35, "RPBE": 0.63}, "agreement": "The slab's 3 methods with dispersion span 0.16 eV, or 11% of r²SCAN+rVV10's value."}, {"quantity": "adsorption energy", "definition": "The energy of the adsorbed complex less that of the reactants apart. It's negative where the gas binds, before it reacts. Only places near the reacting sites were searched.", "eV": {"r²SCAN+rVV10": -0.69, "HSE06-D3(BJ)": -0.65, "rev-vdW-DF2": -0.63, "RPBE": -0.18}, "agreement": "The slab's 3 methods with dispersion agree on the sign, and span 0.06 eV, or 9% of r²SCAN+rVV10's value. RPBE, without dispersion, has the same sign as r²SCAN+rVV10.", "zero_point_term_to_add_eV": {"r²SCAN+rVV10": 0.09}}, {"quantity": "reaction energy", "definition": "The energy of the products apart less that of the reactants apart. It's negative where the step releases energy. The surface after was relaxed from this path's end, and may not be in its lowest form.", "eV": {"r²SCAN+rVV10": 0.82, "HSE06-D3(BJ)": 0.81, "rev-vdW-DF2": 0.72, "RPBE": 0.21}, "agreement": "The slab's 3 methods with dispersion agree on the sign, and span 0.10 eV, or 12% of r²SCAN+rVV10's value. RPBE, without dispersion, has the same sign as r²SCAN+rVV10."}, {"quantity": "reaction energy to the lowest product found", "definition": "The same equation's energy, to the lowest product of a separate search over sites and conformers, which a learned potential proposed and DFT relaxed. No path to that product was calculated. This case's series take this value. Its route or site, before it relaxed: at the grafted Ga, with the molecule's proton passed on by an NH₂ bonded to two Ga. In it N103 is bonded to H104, H164, Ga87 and Ga144; Ga144 is bonded to N146, N108, N163 and N103; N163 is bonded to H165, H166 and Ga144; H164 is bonded to N103.", "eV": {"r²SCAN+rVV10": -0.03, "HSE06-D3(BJ)": -0.04, "rev-vdW-DF2": -0.05, "RPBE": -0.48}, "agreement": "The slab's 3 methods with dispersion agree on the sign, and span 0.02 eV."}, {"quantity": "reaction energy before anything leaves", "definition": "The energy of the path's end less that of the reactants apart.", "eV": {"r²SCAN+rVV10": -0.22, "HSE06-D3(BJ)": -0.16, "rev-vdW-DF2": -0.18, "RPBE": 0.07}, "agreement": "The slab's 3 methods with dispersion agree on the sign, and span 0.06 eV, or 27% of r²SCAN+rVV10's value. RPBE, without dispersion, has the opposite sign to r²SCAN+rVV10.", "zero_point_term_to_add_eV": {"r²SCAN+rVV10": 0.1}}, {"quantity": "desorption energy of what leaves", "definition": "The energy of the products apart less that of the path's end. It includes the surface's relaxation afterwards, and no barrier to it was searched for.", "eV": {"r²SCAN+rVV10": 1.04, "HSE06-D3(BJ)": 0.97, "rev-vdW-DF2": 0.9, "RPBE": 0.14}, "agreement": "The slab's 3 methods with dispersion agree on the sign, and span 0.14 eV, or 13% of r²SCAN+rVV10's value. RPBE, without dispersion, has the same sign as r²SCAN+rVV10."}], "rate_constants": {"about": "log₁₀ of rates in s⁻¹ over one saddle at one site, by harmonic transition-state theory. Each takes its method's energies, and r²SCAN+rVV10's quantum vibrations of the atoms that the zero-point terms cover, with those under 50 cm⁻¹ raised to that. The spread is that of the methods with dispersion. It isn't the whole error, since tunnelling, other paths, anharmonic motion and the other atoms' entropy are left out. None is given where a barrier is too low for the theory, or from a molecule that the method binds by under 3kT. They haven't been checked against measurements, and aren't rates of growth or etching.", "tables": [{"of": "From the gas over saddle 1. It's for a free site and an ideal gas at 1 Torr, and holds while adsorbed molecules mostly desorb again. None is given where they would mostly fill the site. The products lie above this saddle, so the whole step can be far slower.", "rates": [{"celsius": 100, "log10_per_second": {"r²SCAN+rVV10": 1.1, "HSE06-D3(BJ)": 0.3, "rev-vdW-DF2": 0.8, "RPBE": -3.2}, "spread_in_decades": 0.8}, {"celsius": 200, "log10_per_second": {"r²SCAN+rVV10": 1.3, "HSE06-D3(BJ)": 0.7, "rev-vdW-DF2": 1.1, "RPBE": -2.1}, "spread_in_decades": 0.6}, {"celsius": 300, "log10_per_second": {"r²SCAN+rVV10": 1.4, "HSE06-D3(BJ)": 1.0, "rev-vdW-DF2": 1.3, "RPBE": -1.3}, "spread_in_decades": 0.4}, {"celsius": 400, "log10_per_second": {"r²SCAN+rVV10": 1.6, "HSE06-D3(BJ)": 1.2, "rev-vdW-DF2": 1.4, "RPBE": -0.8}, "spread_in_decades": 0.4}]}, {"of": "From the adsorbed complex over saddle 1. The molecule can desorb instead, so this doesn't rank gases by how readily they react. The products lie above this saddle, so the whole step can be far slower.", "rates": [{"celsius": 100, "log10_per_second": {"r²SCAN+rVV10": 2.9, "HSE06-D3(BJ)": 2.7, "rev-vdW-DF2": 3.5, "RPBE": null}, "spread_in_decades": 0.8}, {"celsius": 200, "log10_per_second": {"r²SCAN+rVV10": 4.9, "HSE06-D3(BJ)": 4.7, "rev-vdW-DF2": 5.3, "RPBE": null}, "spread_in_decades": 0.6}, {"celsius": 300, "log10_per_second": {"r²SCAN+rVV10": 6.1, "HSE06-D3(BJ)": 6.0, "rev-vdW-DF2": 6.5, "RPBE": null}, "spread_in_decades": 0.5}, {"celsius": 400, "log10_per_second": {"r²SCAN+rVV10": 7.0, "HSE06-D3(BJ)": 6.9, "rev-vdW-DF2": 7.4, "RPBE": null}, "spread_in_decades": 0.5}]}, {"of": "Backwards from the path's end over saddle 1. The molecule can desorb instead, so this doesn't rank gases by how readily they react.", "rates": [{"celsius": 100, "log10_per_second": {"r²SCAN+rVV10": 9.8, "HSE06-D3(BJ)": 10.1, "rev-vdW-DF2": 10.2, "RPBE": 9.6}, "spread_in_decades": 0.4}, {"celsius": 200, "log10_per_second": {"r²SCAN+rVV10": 10.5, "HSE06-D3(BJ)": 10.7, "rev-vdW-DF2": 10.8, "RPBE": 10.3}, "spread_in_decades": 0.3}, {"celsius": 300, "log10_per_second": {"r²SCAN+rVV10": 10.9, "HSE06-D3(BJ)": 11.1, "rev-vdW-DF2": 11.1, "RPBE": null}, "spread_in_decades": 0.2}, {"celsius": 400, "log10_per_second": {"r²SCAN+rVV10": 11.2, "HSE06-D3(BJ)": 11.4, "rev-vdW-DF2": 11.4, "RPBE": null}, "spread_in_decades": 0.2}]}]}, "notes": ["Where two minima follow each other on the path, the saddle between them wasn't located. They can differ in conformation or in bonding.", "HSE06-D3(BJ)'s exact exchange is on VASP's coarser grid (PRECFOCK = Fast). "], "states": {"about": "All of these are r²SCAN+rVV10's, unless a key names another method. An atom's number is its place in the cell, and a bonded neighbour is any atom within about 1.3 times the sum of the covalent radii, which at a saddle can be a mere contact. Energies count from the surface before the step, with any arriving gas far away. An imaginary wavenumber is from DFT's curvature along a direction that the optimiser's model gave, so its size is roughly a lower limit. Stiff vibrations are the harmonic ones above 1300 cm⁻¹, of the atoms around the reacting bonds alone. A slab's gap and edges are those of the whole thin slab at its k-points, surface states and underside included, so they aren't the material's own. Where a molecule has no bound empty level, its LUMO is a state of its box. The dipole is the whole cell's, and is positive where its positive end is on top. Bader's charges are from VASP's smooth valence density, in basins that critic2 found, and in tests lay up to 0.23 e from those of our DFT code (about 6% of Si's, and 10% of H's). ", "in_order": [{"state": "the surface before the step", "is": "a minimum", "lengths_Å": {"H110–N155": 2.93, "N103–H110": 1.02, "Ga144–N155": 1.91}, "stiff_vibrations_per_cm": [1589, 3360, 3447], "bonded_neighbours_Å": {"N103": "H104 1.02, H110 1.02, Ga87 1.93, Ga144 2.01", "H110": "N103 1.02", "Ga144": "N146 1.89, N108 1.90, N155 1.91, N103 2.01", "N155": "C154 1.46, C156 1.46, Ga144 1.91"}, "bader_charges_e": {"N103": -1.41, "H110": 0.47, "Ga144": 1.66, "N155": -1.24}, "gap_eV": {"r²SCAN+rVV10": 1.37, "HSE06-D3(BJ)": 2.37}, "band_edges_from_the_vacuum_eV": {"r²SCAN+rVV10": {"highest_filled": -4.46, "lowest_empty": -3.09}, "HSE06-D3(BJ)": {"highest_filled": -5.11, "lowest_empty": -2.74}}, "dipole_e_Å": 0.0}, {"state": "the arriving gas", "is": "a molecule of NH₃", "lengths_Å": {"N163–H164": 1.01}, "stiff_vibrations_per_cm": [1663, 1665, 3449, 3570, 3574], "bonded_neighbours_Å": {"N163": "H165 1.01, H164 1.01, H166 1.01", "H164": "N163 1.01"}, "bader_charges_e": {"N163": -1.23, "H164": 0.41}, "homo_lumo_gap_eV": {"r²SCAN+rVV10": 6.21, "HSE06-D3(BJ)": 6.75}}, {"state": "the adsorbed complex", "is": "a minimum off the path, the lowest that was found with the gas whole, which may lie at another site", "energy_eV": -0.69, "lengths_Å": {"N163–H164": 1.03, "N163–H104": 1.92, "H164–N146": 2.2}, "stiff_vibrations_per_cm": [1614, 1628, 1680, 3086, 3299, 3413, 3453, 3547], "bonded_neighbours_Å": {"H104": "N103 1.04", "N146": "C145 1.45, C147 1.45, Ga144 1.91", "N163": "H166 1.01, H165 1.02, H164 1.03", "H164": "N163 1.03"}, "bader_charges_e": {"H104": 0.49, "N146": -1.25, "N163": -1.32, "H164": 0.47, "sum over the atoms from the gas": 0.01}, "gap_eV": {"r²SCAN+rVV10": 1.62, "HSE06-D3(BJ)": 2.61}, "dipole_e_Å": 0.11}, {"state": "the path's start", "is": "a minimum", "energy_eV": -0.17, "lengths_Å": {"Ga144–N163": 2.08, "H164–N103": 1.89, "H110–N155": 3.08, "N163–H164": 1.05, "N103–H110": 1.02, "Ga144–N155": 1.86}, "other_bonds_since_the_reactants": "N103–Ga144 parted"}, {"state": "saddle 1", "is": "a saddle", "energy_eV": 0.11, "lengths_Å": {"Ga144–N163": 1.98, "H164–N103": 1.22, "H110–N155": 2.72, "N163–H164": 1.4, "N103–H110": 1.02, "Ga144–N155": 1.88}, "angles_deg": {"H164–N163–Ga144": 96, "N155–Ga144–N163": 103, "N163–H164–N103": 167, "H110–N103–H164": 101, "N103–H110–N155": 125, "Ga144–N155–H110": 74}, "imaginary_wavenumber_per_cm": 622, "stiff_vibrations_per_cm": [1506, 1555, 1628, 1679, 3235, 3416, 3457, 3510], "bonded_neighbours_Å": {"N103": "H110 1.02, H104 1.03, H164 1.22, Ga87 1.93", "H110": "N103 1.02", "Ga144": "N155 1.88, N108 1.90, N146 1.91, N163 1.98", "N155": "C154 1.44, C156 1.44, Ga144 1.88", "N163": "H165 1.02, H166 1.02, Ga144 1.98", "H164": "N103 1.22"}, "bader_charges_e": {"N103": -1.41, "H110": 0.45, "Ga144": 1.68, "N155": -1.3, "N163": -1.36, "H164": 0.52}, "gap_eV": {"r²SCAN+rVV10": 1.09, "HSE06-D3(BJ)": 2.08}, "dipole_e_Å": -0.09, "other_bonds_since_the_reactants": "N103–Ga144 parted"}, {"state": "intermediate 1", "is": "a minimum", "energy_eV": 0.06, "lengths_Å": {"Ga144–N163": 1.95, "H164–N103": 1.08, "H110–N155": 2.74, "N163–H164": 1.7, "N103–H110": 1.02, "Ga144–N155": 1.89}, "other_bonds_since_the_reactants": "N103–Ga144 parted"}, {"state": "intermediate 2", "is": "a minimum", "energy_eV": 0.06, "lengths_Å": {"Ga144–N163": 1.95, "H164–N103": 1.07, "H110–N155": 2.24, "N163–H164": 1.74, "N103–H110": 1.03, "Ga144–N155": 1.91}, "other_bonds_since_the_reactants": "N103–Ga144 parted"}, {"state": "saddle 2", "is": "a saddle", "energy_eV": 0.11, "lengths_Å": {"Ga144–N163": 1.96, "H164–N103": 1.03, "H110–N155": 1.49, "N163–H164": 2.11, "N103–H110": 1.17, "Ga144–N155": 1.96}, "angles_deg": {"H164–N163–Ga144": 92, "N155–Ga144–N163": 103, "N163–H164–N103": 136, "H110–N103–H164": 95, "N103–H110–N155": 160, "Ga144–N155–H110": 90}, "imaginary_wavenumber_per_cm": 267, "stiff_vibrations_per_cm": [1540, 1588, 1611, 1811, 3114, 3278, 3380, 3460], "bonded_neighbours_Å": {"N103": "H164 1.03, H104 1.04, H110 1.17, Ga87 1.95", "H110": "N103 1.17", "Ga144": "N108 1.89, N146 1.90, N163 1.96, N155 1.96", "N155": "C154 1.45, C156 1.46, Ga144 1.96", "N163": "H165 1.02, H166 1.02, Ga144 1.96", "H164": "N103 1.03"}, "bader_charges_e": {"N103": -1.42, "H110": 0.51, "Ga144": 1.66, "N155": -1.24, "N163": -1.4, "H164": 0.46}, "gap_eV": {"r²SCAN+rVV10": 1.31, "HSE06-D3(BJ)": 2.31}, "dipole_e_Å": 0.05, "other_bonds_since_the_reactants": "N103–Ga144 parted"}, {"state": "the path's end", "is": "a minimum", "energy_eV": -0.22, "lengths_Å": {"Ga144–N163": 1.92, "H164–N103": 1.02, "H110–N155": 1.05, "N163–H164": 2.26, "N103–H110": 1.88, "Ga144–N155": 2.07}, "bonded_neighbours_Å": {"N103": "H104 1.02, H164 1.02, Ga87 1.90", "H110": "N155 1.05", "Ga144": "N108 1.86, N146 1.90, N163 1.92, N155 2.07", "N155": "H110 1.05, C156 1.47, C154 1.47, Ga144 2.07", "N163": "H165 1.02, H166 1.02, Ga144 1.92", "H164": "N103 1.02"}, "bader_charges_e": {"N103": -1.44, "H110": 0.51, "Ga144": 1.64, "N155": -1.24, "N163": -1.39, "H164": 0.42}, "gap_eV": {"r²SCAN+rVV10": 1.99, "HSE06-D3(BJ)": 3.03}, "dipole_e_Å": 0.52, "other_bonds_since_the_reactants": "N103–Ga144 parted"}, {"state": "the surface after the step", "is": "a minimum", "lengths_Å": {"Ga144–N163": 1.86, "H164–N103": 1.02, "N163–H164": 3.05}, "stiff_vibrations_per_cm": [1524, 1555, 3279, 3425, 3507, 3530], "bonded_neighbours_Å": {"N103": "H104 1.02, H164 1.02, Ga87 1.88", "Ga144": "N146 1.82, N108 1.84, N163 1.86", "N163": "H166 1.02, H165 1.03, Ga144 1.86", "H164": "N103 1.02"}, "bader_charges_e": {"N103": -1.44, "Ga144": 1.56, "N163": -1.41, "H164": 0.43}, "gap_eV": {"r²SCAN+rVV10": 2.3, "HSE06-D3(BJ)": 3.29}, "band_edges_from_the_vacuum_eV": {"r²SCAN+rVV10": {"highest_filled": -4.84, "lowest_empty": -2.54}, "HSE06-D3(BJ)": {"highest_filled": -5.49, "lowest_empty": -2.19}}, "dipole_e_Å": 0.3, "other_bonds_since_the_reactants": "N103–Ga144 parted"}, {"state": "the leaving gas", "is": "a molecule of C₂H₇N", "lengths_Å": {"H110–N155": 1.01}, "stiff_vibrations_per_cm": [1473, 3491], "bonded_neighbours_Å": {"H110": "N155 1.01", "N155": "H110 1.01, C154 1.45, C156 1.45"}, "bader_charges_e": {"H110": 0.4, "N155": -1.14}, "homo_lumo_gap_eV": {"r²SCAN+rVV10": 5.13, "HSE06-D3(BJ)": 5.61}}]}, "structures": {"about": "Positions in Å of the reacting groups and the atoms that hold them, with the vacuum along +z. The slab is periodic in its plane, so two bonded atoms may be printed a cell apart. The minima and saddles are r²SCAN+rVV10's.", "the path's start": "Ga87 0.50 9.08 17.60; N103 0.79 8.83 19.44; H104 0.07 8.23 19.85; N108 3.79 9.93 19.33; H110 1.72 8.51 19.70; Ga144 3.34 10.54 21.05; N146 4.40 11.98 21.63; C154 3.15 7.79 21.91; N155 3.22 9.17 22.31; C156 2.61 9.41 23.59; H157 3.58 7.66 20.91; H158 2.11 7.39 21.89; H159 3.71 7.14 22.61; H160 2.68 10.47 23.86; H161 3.11 8.84 24.39; H162 1.54 9.12 23.63; N163 1.41 11.28 20.84; H164 0.95 10.51 20.29; H165 0.94 11.34 21.74; H166 1.29 12.19 20.38", "saddle 1": "Ga87 0.50 9.10 17.55; N103 0.71 8.83 19.45; H104 -0.11 8.31 19.79; N108 3.74 9.85 19.30; H110 1.56 8.36 19.76; Ga144 3.11 10.43 20.99; N146 4.28 11.80 21.63; C154 3.48 7.64 21.77; N155 2.89 8.91 22.08; C156 2.45 9.00 23.45; H157 3.81 7.63 20.72; H158 2.76 6.81 21.90; H159 4.36 7.39 22.40; H160 2.02 9.98 23.66; H161 3.27 8.85 24.18; H162 1.68 8.24 23.68; N163 1.25 11.05 20.70; H164 0.83 9.92 20.00; H165 0.74 11.08 21.58; H166 1.16 11.99 20.30", "saddle 2": "Ga87 0.50 9.06 17.55; N103 0.46 8.62 19.45; H104 -0.28 7.91 19.60; N108 3.66 9.92 19.31; H110 1.31 8.46 20.24; Ga144 2.72 10.38 20.88; N146 3.92 11.33 22.01; C154 3.15 7.59 21.57; N155 2.13 8.61 21.48; C156 1.20 8.54 22.60; H157 3.81 7.64 20.70; H158 2.69 6.58 21.60; H159 3.77 7.68 22.48; H160 0.42 9.30 22.50; H161 1.70 8.69 23.57; H162 0.71 7.56 22.64; N163 1.03 11.30 20.52; H164 0.13 9.51 19.85; H165 0.54 11.39 21.41; H166 1.25 12.27 20.28", "the path's end": "Ga87 0.50 9.04 17.58; N103 0.65 8.49 19.40; H104 -0.08 7.80 19.57; N108 3.72 10.01 19.33; H110 1.91 8.40 20.78; Ga144 2.85 10.60 20.87; N146 4.04 11.52 22.03; C154 3.60 7.91 21.86; N155 2.40 8.73 21.64; C156 1.45 8.65 22.76; H157 4.23 7.98 20.97; H158 3.33 6.86 22.04; H159 4.16 8.28 22.72; H160 0.54 9.20 22.50; H161 1.89 9.10 23.66; H162 1.19 7.61 22.98; N163 1.11 11.37 20.63; H164 0.40 9.33 19.93; H165 0.64 11.46 21.53; H166 1.24 12.34 20.33"}, "notes_on_the_results": {"doubts": ["The path's start lies 0.52 eV above the adsorbed complex. No path up to it was converged, so a higher saddle may lie there. Or a much easier way may start from that complex.", "This path's product lies 0.9 eV above the lowest that was found in r²SCAN+rVV10, so the rise to it is this path's alone, and the step's may be far lower."]}, "run_times": ["search for the lowest product with the learned potential PET-MAD and D3(BJ), 2 runs (166 to 172 atoms): 498 to 1,097 s each on 16 vCPUs (AMD EPYC).", "first guesses at the step's saddles with the learned potential PET-MAD and D3(BJ), 2 runs (166 to 172 atoms): 799 to 1,029 s each on 16 vCPUs (AMD EPYC).", "relaxations with a learned potential, and not DFT, 3 runs (156 to 166 atoms): 24 to 92 s each on one shared H100.", "checks of the proposed structures with the learned potential PET-MAD and D3(BJ), 3 runs (166 to 172 atoms): 54 to 403 s each on 8 vCPUs (AMD EPYC, Intel Xeon).", "r²SCAN+rVV10 relaxation in VASP, with the learned potential PET-MAD choosing the steps, 16 runs (144 to 166 atoms): 601 to 2,616 s each on 32 vCPUs (AMD EPYC, Intel Xeon).", "r²SCAN+rVV10 single point in VASP, after a rough start in RPBE, 22 runs (144 to 166 atoms): 395 to 830 s each on 32 vCPUs (AMD EPYC, Intel Xeon).", "r²SCAN+rVV10 relaxation of a molecule in VASP, with the learned potential PET-MAD choosing the steps, 4 runs (4 to 28 atoms): 134 to 3,617 s each on 8 vCPUs (AMD EPYC).", "r²SCAN+rVV10 single point of a molecule in VASP, after a rough start in RPBE, 4 runs (4 to 28 atoms): 120 to 427 s each on 8 vCPUs (AMD EPYC, Intel Xeon).", "search for the step's paths with the learned potential PET-MAD and D3(BJ) (166 atoms): 9,616 s on 16 vCPUs (AMD EPYC).", "searches for saddles and their ends with a learned potential, and not DFT, 3 runs (166 atoms): 25 to 362 s each on one shared H100.", "turning groups about their bonds, with no energies: 3 s on 4 vCPUs (Intel Xeon).", "r²SCAN+rVV10 search for saddles and their ends in VASP, with the learned potential PET-MAD choosing the steps (166 atoms): 27,081 s on 32 vCPUs (AMD EPYC).", "relaxations with the learned potential PET-MAD and D3(BJ) (156 atoms): 69 s on 16 vCPUs (Intel Xeon).", "rev-vdW-DF2 single point in VASP, after a rough start in RPBE, 7 runs (156 to 166 atoms): 346 to 574 s each on 16 vCPUs (AMD EPYC).", "RPBE single point in VASP, after a rough start in RPBE, 7 runs (156 to 166 atoms): 318 to 494 s each on 16 vCPUs (AMD EPYC).", "HSE06-D3(BJ) single point in VASP, after a rough start in RPBE, 7 runs (156 to 166 atoms): 802 to 1,352 s each on 32 vCPUs (AMD EPYC, Intel Xeon).", "rev-vdW-DF2 single point of a molecule in VASP, after a rough start in RPBE, 2 runs (4 to 10 atoms): 33 to 47 s each on 8 vCPUs (AMD EPYC, Intel Xeon).", "RPBE single point of a molecule in VASP, after a rough start in RPBE, 2 runs (4 to 10 atoms): 15 to 26 s each on 8 vCPUs (AMD EPYC, Intel Xeon).", "HSE06-D3(BJ) single point of a molecule in VASP, after a rough start in RPBE, 2 runs (4 to 10 atoms): 26 to 59 s each on 8 vCPUs (AMD EPYC, Intel Xeon).", "r²SCAN+rVV10 force constants by finite differences in VASP, 6 runs (156 to 166 atoms): 7,479 to 16,894 s each on 32 vCPUs (AMD EPYC, Intel Xeon).", "r²SCAN+rVV10 force constants by finite differences in VASP, 2 runs (4 to 10 atoms): 578 to 665 s each on 8 vCPUs (Intel Xeon)."]}